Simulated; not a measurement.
{"formula": "ScPd8Sn2", "space_group": "Immm", "property": "Bader charges", "method": {"name": "r²SCAN, with Bader's analysis of the density", "program": "our DFT code", "known_error": "In our tests on over 100 crystals, our DFT code's and VASP's mean charges of an element differed by 0.01 e in the median, and by about 0.3 e at most, in perchlorates, where our DFT code's match a calculation with all the electrons."}, "notes": ["A Bader charge is not an oxidation state: in a salt it's usually smaller, and in an alloy it also counts how the atoms share the space.", "Our own script averages the atoms' charges, and gives any maximum of the density on a bond between two like atoms of a non-metal or metalloid to those atoms.", "Electrons between the atoms, as in an electride, count as an atom's unless the density has a maximum there.", "The values leave out spin–orbit coupling."], "structure": {"cell": {"a": 4.058, "b": 7.387, "c": 12.298}, "sites": [["Sc", "2a", 0, 0, 0], ["Pd", "4h", 0, 0.2191, 0.5], ["Pd", "4j", 0.5, 0, 0.1513], ["Pd", "8l", 0, 0.2636, 0.1647], ["Sn", "4i", 0, 0, 0.3244]], "relaxed_in": "r²SCAN", "starting_structure": "a calculated one from the Alexandria database"}, "values": {"mean_charges_e": {"Sc": 1.67, "Pd": -0.41, "Sn": 0.8}, "mean_basin_volumes_Å3": {"Sc": 9.9, "Pd": 17.8, "Sn": 16.1}}, "ground_state": {"method": "r²SCAN", "program": "our DFT code", "energy_above_hull_meV_per_atom": 34, "magnetic_order": "none"}, "run_times": {"this_property": ["Our DFT code, r²SCAN single point with Bader charges (11 atoms, 480 k-points): 49 s on 4 vCPUs (AMD EPYC)."]}}